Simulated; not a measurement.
{"what": "Decomposition of Cu(hfac)(vtms) in the gas", "formula": "CuSiC10H13O2F6", "abbreviations": {"vtms": "vinyltrimethylsilane, SiC5H12", "hfac": "hexafluoroacetylacetonate, C5HO2F6"}, "about": "The first step by which one uncharged molecule falls into two, in the gas, which competes with atomic layer deposition. Routes of several steps, chains of radicals, reactions between molecules and those on surfaces weren't searched, and any of them can be far faster. The molecule is a precursor, a co-reactant or a possible by-product of a cycle that deposits a conductor, and may never have been made. Formulas show which atoms are joined, and no multiple bonds.", "method": {"program": "The DFT code, in Gaussian basis sets, with all electrons and scalar relativity (X2C), but for the values that are marked as in plane waves.", "search": "The learned potential OrbMol-v2 searched each species' shapes, conformers and spins. It also ranked the breaking of every bond outside a ring, and the usual eliminations, in which an atom or group moves through a ring of up to six to another that then leaves. It sought the saddles of up to six with low products. DFT followed the loss of each ligand from a metal, and what the potential found likeliest of the rest. Retro-ene steps, those that break two bonds of a ring, and most within one alkyl group weren't searched.", "structures": "The lowest few forms of each low spin, and the saddles, were relaxed in PBE0-D3(BJ), which also gave the harmonic vibrations. That used x2c-TZVPPall on C and H, and the energies' basis on other atoms.", "energies": "Single points on those structures, each with a search for lower electronic states, in x2c-TZVPPall (quadruple zeta from K on) with added diffuse functions, and with no counterpoise correction. Open shells are unrestricted, and so is a singlet where that lowers it. Each species has the spin that is lowest in ωB97M-V, which is the main method, and a saddle has the molecule's. ωB97M(2) is a double hybrid, which can fail badly for a partly filled d shell.", "CCSD(T)": "On restricted Hartree–Fock orbitals, in x2c-TZVPPall, plus MP2's change on going to x2c-QZVPPall with added diffuse functions. Hf to Hg instead have cc-pwCVTZ-PP and cc-pwCVQZ-PP, with core potentials. The valence is correlated, with any shells just under it. It isn't extrapolated to a complete basis.", "plane_waves": "Four functionals that are used on metals' surfaces are shown for comparison, and enter no rate. They are PAW single points on the same structures and spins, with 10 Å or more between periodic images, and cutoffs centred on 510 or 570 eV. RPBE has no dispersion, and optB88-vdW is close kin to rev-vdW-DF2, so their agreement shows little.", "thermal_terms": "An ideal gas of rigid rotors with unscaled harmonic vibrations, in one conformer. The entropy of modes under about 100 cm⁻¹ is damped by Grimme's formula. All the methods share these terms, and the spin–orbit shift.", "charges_and_bond_orders": "Intrinsic charges come from the DFT code's own form of intrinsic atomic orbitals, and bond orders are Wiberg–Mayer indices in similar orbitals.", "rates": "A channel with a saddle has transition-state theory's rate, with no tunnelling. One without is a rough ceiling, as no path was calculated: the equilibrium constant, times the rate at which its products would rejoin at every collision of hard spheres 5 Å across. That ceiling and kT/h cap every channel. A barrier to rejoining, a change of spin or the need to line up can make the real rate lower by powers of ten. Each is then slowed to 100 Pa of N2 by Lindemann and Hinshelwood's formula, with strong collisions and harmonic states. They're forward rates alone, and an error of 10 kJ/mol changes one 8-fold at 300 °C. The shared entropies' error can be tenfold too, and isn't in the spread."}, "check_against_measurements": "On 25 measured binding enthalpies of neutral ligands (mostly CO on transition metals, and amines and ethers on group 13), ωB97M-V is off by a mean of 13 kJ/mol (12%), and misses the marks that were set beforehand. On 30 measured transition metals' bond enthalpies (nearly all to F, Cl or methyl, and none of them to Zr or Hf), ωB97M-V is off by a mean of 18 kJ/mol (4.8%), and passes the marks that were set beforehand. Those had too few cases like this molecule's fastest channel to check it. Against 5 measured rates of silanes' and aluminium alkyls' eliminations at high pressure, the rates were off by a mean factor of 18.1 in ωB97M-V, 19.8 in PBE0-D3(BJ) and 86.0 in r²SCAN-D4. As free-energy barriers, in ωB97M-V, 8 differences between them of over 0.2 eV (0.68 on average) were 29% off, and 100% had the right sign. So ωB97M-V missed our pass mark (tenfold, with differences under 50% off and 85% right in sign). No transition metal's rate was checked, nor the slowing at low pressure.", "searched": {"starts_of_the_molecule": 36, "channels_ranked_by_the_learned_potential": 24, "saddles_sought": 2, "saddles_that_it_found": 1}, "channels": [{"reaction": "Cu(hfac)(vtms) → Cu(hfac) + vtms", "how": "a ligand leaves the metal", "products_less_the_molecule": {"enthalpy_at_298_K_kJ_per_mol": {"ωB97M-V": 167.4, "PBE0-D3(BJ)": 181.5, "r²SCAN-D4": 215.1, "ωB97M(2)": 195.9, "CCSD(T)": 189.1}, "agreement": "They agree on its sign, and span 48 kJ/mol, or 29% of ωB97M-V's.", "the_same_in_plane_waves": {"rev-vdW-DF2": 189.6, "r²SCAN+rVV10": 219.3, "optB88-vdW": 190.5, "RPBE": 151.6}, "PBE0-D3(BJ)_entropy_at_298_K_and_1_bar_J_per_mol_K": 186}, "ceiling_on_the_forward_rate_at_300_°C": {"log10_per_s_in_100_Pa_of_N2": {"ωB97M-V": 4.4, "PBE0-D3(BJ)": 3.1, "r²SCAN-D4": 0.1, "ωB97M(2)": 1.8, "CCSD(T)": 2.4}, "in_ωB97M-V": {"at_high_pressure": {"log10_per_s": 4.4, "Arrhenius_energy_kJ_per_mol": 169, "log10_of_the_prefactor_per_s": 19.9}, "log10_of_the_share_of_10_Pa_of_this_reactant_that_this_step_alone_would_split_at_equilibrium": -0.7}}}, {"reaction": "Cu(hfac)(vtms) → Cu(vtms) + hfac", "how": "a ligand leaves the metal", "products_less_the_molecule": {"enthalpy_at_298_K_kJ_per_mol": {"ωB97M-V": 499.0, "PBE0-D3(BJ)": 487.8, "r²SCAN-D4": 508.2, "ωB97M(2)": 519.8, "CCSD(T)": 522.6}, "agreement": "They agree on its sign, and span 35 kJ/mol, or 7% of ωB97M-V's.", "the_same_in_plane_waves": {"rev-vdW-DF2": 487.9, "r²SCAN+rVV10": 511.5, "optB88-vdW": 485.7, "RPBE": 428.2}, "PBE0-D3(BJ)_entropy_at_298_K_and_1_bar_J_per_mol_K": 231}, "ceiling_on_the_forward_rate_at_300_°C": {"log10_per_s_in_100_Pa_of_N2": {"ωB97M-V": -23.6, "PBE0-D3(BJ)": -22.6, "r²SCAN-D4": -24.4, "ωB97M(2)": -25.5, "CCSD(T)": -25.8}, "in_ωB97M-V": {"at_high_pressure": {"log10_per_s": -23.6, "Arrhenius_energy_kJ_per_mol": 499, "log10_of_the_prefactor_per_s": 21.9}, "log10_of_the_share_of_10_Pa_of_this_reactant_that_this_step_alone_would_split_at_equilibrium": -14.6}}}], "these_channels_together": {"conditions": "10 Pa of the vapour in 100 Pa of N2. In ωB97M-V at 300 °C the fastest is Cu(hfac)(vtms) → Cu(hfac) + vtms, which has only a ceiling. It's for single molecules, with no oligomer counted.", "fastest_of_them_at_300_°C": "the same in every method", "log10_of_the_ceiling_on_the_forward_rate_per_s": {"100 °C": {"ωB97M-V": -3.9, "PBE0-D3(BJ)": -5.9, "r²SCAN-D4": -10.6, "ωB97M(2)": -7.9, "CCSD(T)": -6.9}, "200 °C": {"ωB97M-V": 1.1, "PBE0-D3(BJ)": -0.4, "r²SCAN-D4": -4.1, "ωB97M(2)": -2.0, "CCSD(T)": -1.3}, "300 °C": {"ωB97M-V": 4.4, "PBE0-D3(BJ)": 3.1, "r²SCAN-D4": 0.1, "ωB97M(2)": 1.8, "CCSD(T)": 2.4}, "400 °C": {"ωB97M-V": 6.4, "PBE0-D3(BJ)": 5.6, "r²SCAN-D4": 3.0, "ωB97M(2)": 4.5, "CCSD(T)": 5.0}}, "spread_across_methods_in_powers_of_ten": {"100 °C": 6.7, "200 °C": 5.3, "300 °C": 4.3, "400 °C": 3.4}, "°C_at_which_the_ceiling_on_the_forward_rate_reaches_0.01_per_s": {"ωB97M-V": 130, "PBE0-D3(BJ)": 165, "r²SCAN-D4": 245, "ωB97M(2)": 200, "CCSD(T)": 185}, "°C_at_which_Cu(hfac)(vtms) → Cu(hfac) + vtms_alone_would_split_1%_of_10_Pa_of_its_reactant_at_equilibrium": {"ωB97M-V": 215, "PBE0-D3(BJ)": 255, "r²SCAN-D4": 350, "ωB97M(2)": 295, "CCSD(T)": 275}}, "species": [{"species": "Cu(hfac)(vtms)", "spin_in_ωB97M-V": "singlet", "in_PBE0-D3(BJ)": {"ligands": [{"ligand": "vtms", "count": 1, "distances_Å": {"Cu–C": [1.976, 1.982]}, "summed_bond_order": 0.78, "intrinsic_charge_e": -0.16}, {"ligand": "hfac", "count": 1, "distances_Å": {"Cu–O": [1.941, 1.942]}, "summed_bond_order": 0.42, "intrinsic_charge_e": -0.75}], "centre's_charge_e": {"intrinsic": 0.91, "Bader": 0.77}, "dipole_moment_D": 3.47, "highest_filled_level_eV": -7.38, "orbital_gap_eV": 4.94, "zero_point_energy_kJ_per_mol": 584.6, "entropy_at_298_K_J_per_mol_K": 683, "atoms_Å": "Cu 0.000 0.000 0.000; C -1.917 0.220 -0.426; H -2.444 0.550 0.464; H -2.239 -0.740 -0.822; C -1.153 1.091 -1.187; H -1.075 2.115 -0.819; Si -0.603 0.789 -2.965; C -1.991 1.335 -4.098; H -2.230 2.390 -3.948; H -2.899 0.756 -3.915; H -1.710 1.201 -5.145; C -0.270 -1.039 -3.197; H -0.031 -1.248 -4.243; H 0.580 -1.369 -2.594; H -1.134 -1.652 -2.930; C 0.937 1.793 -3.281; H 0.745 2.860 -3.141; H 1.737 1.501 -2.599; H 1.289 1.652 -4.305; O 1.888 0.386 -0.237; C 2.791 -0.225 0.376; C 2.664 -1.238 1.323; H 3.554 -1.659 1.758; C 1.421 -1.725 1.726; O 0.285 -1.375 1.341; C 1.383 -2.843 2.783; F 0.704 -2.436 3.856; F 0.770 -3.919 2.289; F 2.599 -3.217 3.188; C 4.203 0.248 -0.005; F 4.393 0.107 -1.319; F 4.350 1.539 0.295; F 5.167 -0.428 0.621"}}, {"species": "Cu(hfac)", "spin_in_ωB97M-V": "singlet", "spins_relaxed_in_DFT": ["singlet"], "in_PBE0-D3(BJ)": {"ligands": [{"ligand": "hfac", "count": 1, "distances_Å": {"Cu–O": [1.897, 1.897]}, "summed_bond_order": 0.56, "intrinsic_charge_e": -0.75}], "centre's_charge_e": {"intrinsic": 0.76, "Bader": 0.74}, "atoms_Å": "Cu 0.000 0.000 0.000; O 1.768 0.514 -0.455; C 2.615 -0.159 0.187; C 2.431 -1.174 1.134; H 3.326 -1.605 1.551; C 1.217 -1.691 1.598; O 0.035 -1.385 1.295; C 1.276 -2.817 2.648; F 0.639 -2.439 3.756; F 0.673 -3.909 2.176; F 2.521 -3.154 2.988; C 4.062 0.233 -0.167; F 4.283 0.022 -1.465; F 4.255 1.529 0.080; F 4.976 -0.453 0.520"}}, {"species": "vtms", "spin_in_ωB97M-V": "singlet", "in_PBE0-D3(BJ)": {"bond_lengths_Å": {"C–H": [1.09], "C–C": [1.33], "Si–C": [1.87, 1.88]}, "atoms_Å": "C 0.000 0.000 0.000; H -0.329 -0.974 -0.350; H -0.285 0.846 -0.619; C 0.708 0.157 1.115; H 0.954 -0.743 1.680; Si 1.306 1.800 1.775; C 3.177 1.765 1.887; H 3.562 2.700 2.302; H 3.626 1.622 0.902; H 3.517 0.950 2.531; C 0.756 3.176 0.630; H -0.332 3.219 0.551; H 1.100 4.142 1.006; H 1.164 3.046 -0.375; C 0.590 2.063 3.487; H 0.945 3.002 3.920; H -0.501 2.098 3.455; H 0.879 1.255 4.162"}}, {"species": "Cu(vtms)", "spin_in_ωB97M-V": "doublet", "spins_relaxed_in_DFT": ["doublet"], "in_PBE0-D3(BJ)": {"ligands": [{"ligand": "vtms", "count": 1, "distances_Å": {"Cu–C": [2.034]}, "summed_bond_order": 0.35, "intrinsic_charge_e": -0.12}], "centre's_charge_e": {"intrinsic": 0.12, "Bader": 0.03}, "atoms_Å": "Cu 0.000 0.000 0.000; C -1.924 -0.259 -0.605; H -2.464 -0.039 0.314; H -1.874 -1.313 -0.871; C -1.660 0.714 -1.533; H -1.878 1.740 -1.237; Si -0.955 0.422 -3.241; C -2.167 1.072 -4.513; H -2.369 2.134 -4.357; H -3.118 0.538 -4.460; H -1.767 0.953 -5.523; C -0.668 -1.412 -3.476; H -0.245 -1.606 -4.465; H 0.032 -1.801 -2.733; H -1.598 -1.978 -3.397; C 0.662 1.358 -3.378; H 0.511 2.429 -3.223; H 1.382 1.010 -2.633; H 1.110 1.222 -4.365"}}, {"species": "hfac", "spin_in_ωB97M-V": "doublet", "in_PBE0-D3(BJ)": {"bond_lengths_Å": {"C–O": [1.21], "C–C": [1.45, 1.55], "C–H": [1.08], "C–F": [1.32, 1.33, 1.34]}, "atoms_Å": "O 0.000 0.000 0.000; C 0.477 -0.516 -0.986; C -0.218 -1.626 -1.615; H -1.144 -1.882 -1.111; C 0.162 -2.397 -2.779; O 1.160 -2.242 -3.441; C -0.850 -3.508 -3.155; F -0.460 -4.177 -4.219; F -0.988 -4.362 -2.133; F -2.050 -2.968 -3.398; C 1.816 0.031 -1.541; F 2.754 -0.915 -1.517; F 2.228 1.045 -0.800; F 1.662 0.462 -2.792"}}], "relaxed_again_in_plane_waves": {"method": "From the same search, relaxed in rev-vdW-DF2 with the spin held, and with vibrations by finite differences. Its entropy is harmonic, at 1 bar, with softer modes raised to 50 cm⁻¹.", "species": [{"species": "Cu(hfac)(vtms)", "in_rev-vdW-DF2": {"spin": "singlet", "entropy_at_298_K_J_per_mol_K": 705, "wavenumbers_cm⁻¹_(imaginary_as_negative)": "14 16 20 21 38 63 85 98 103 109 139 145 152 163 167 172 185 192 200 212 244 248 252 256 309 332 341 376 431 464 486 489 505 507 565 571 573 636 654 665 671 678 687 709 716 745 754 754 788 810 836 839 848 931 936 944 1003 1072 1088 1092 1118 1127 1140 1209 1213 1238 1243 1251 1290 1323 1402 1403 1407 1414 1416 1424 1465 1475 1530 1591 2936 2939 2942 2982 3003 3008 3011 3012 3014 3018 3026 3082 3160"}}]}, "run_times": ["search over shapes, conformers and spins, with the learned potential OrbMol-v2 (33 atoms): 194 s on 16 vCPUs (AMD EPYC).", "rev-vdW-DF2 relaxations and vibrations in plane waves, in the DFT code (33 atoms): 3,640 s on 16 vCPUs (AMD EPYC).", "single points in four functionals in plane waves, in the DFT code, 2 runs (33 atoms): 169 to 245 s each on 16 vCPUs (AMD EPYC).", "PBE0-D3(BJ) relaxations and vibrations, in the DFT code (33 atoms): 409 s on 16 vCPUs (AMD EPYC).", "single points in four functionals, with PBE0's charges and bond orders, in the DFT code (33 atoms): 210 s on 16 vCPUs (AMD EPYC).", "survey of the ways to fall apart, with the learned potential OrbMol-v2 (33 atoms): 109 s on 16 vCPUs (AMD EPYC).", "CCSD(T) in a triple-zeta basis, and MP2 in a quadruple-zeta one, in the DFT code, 3 runs (14 to 33 atoms): 36 to 199 s each on one H200.", "search over shapes, conformers and spins, with the learned potential OrbMol-v2, 4 runs (14 to 19 atoms): 32 to 96 s each on 4 vCPUs (AMD EPYC).", "PBE0-D3(BJ) relaxations and vibrations, in the DFT code, 4 runs (14 to 19 atoms): 43 to 363 s each on 8 vCPUs (AMD EPYC).", "single points in four functionals, with PBE0's charges and bond orders, in the DFT code, 4 runs (14 to 19 atoms): 43 to 432 s each on 8 vCPUs (AMD EPYC).", "single points in four functionals in plane waves, in the DFT code, 4 runs (14 to 19 atoms): 136 to 203 s each on 8 vCPUs (AMD EPYC).", "CCSD(T) in a triple-zeta basis, and MP2 in a quadruple-zeta one, in the DFT code (18 atoms): 81 s on 16 vCPUs (AMD EPYC).", "CCSD(T) in a triple-zeta basis, and MP2 in a quadruple-zeta one, in the DFT code, in which at least one calculation stopped for want of memory (19 atoms): 373 s on 16 vCPUs (AMD EPYC).", "CCSD(T) in a triple-zeta basis, and MP2 in a quadruple-zeta one, in the DFT code (19 atoms): 2,736 s on 32 vCPUs (AMD EPYC).", "search for a saddle point, with the learned potential OrbMol-v2, 2 runs (33 atoms): 263 to 382 s each on 16 vCPUs (Intel Xeon)."]}